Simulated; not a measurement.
{"formula": "MgAlF5·2H2O", "space_group": "Imma", "property": "Bader charges", "method": {"name": "r²SCAN, with Bader's analysis of the density", "program": "our DFT code", "known_error": "In our tests on over 100 crystals, our DFT code's and VASP's mean charges of an element differed by 0.01 e in the median, and by about 0.3 e at most, in perchlorates, where our DFT code's match a calculation with all the electrons."}, "notes": ["A Bader charge is not an oxidation state: in a salt it's usually smaller, and in an alloy it also counts how the atoms share the space.", "Our own script averages the atoms' charges, and gives any maximum of the density on a bond between two like atoms of a non-metal or metalloid to those atoms.", "The remaining notes are on the crystal's structure and ground state.", "The gap in r²SCAN is typically 20 to 30% too narrow, by our tests."], "structure": {"cell": {"a": 7.101, "b": 10.251, "c": 6.545}, "sites": [["Mg", "4a", 0, 0, 0], ["Al", "4c", 0.25, 0.25, 0.25], ["O", "8h", 0, 0.0722, 0.7062], ["H", "16j", 0.1081, 0.0927, 0.6216], ["F", "4e", 0, 0.25, 0.324], ["F", "16j", 0.2044, 0.1259, 0.0625]], "relaxed_in": "r²SCAN", "starting_structure": "a measured one from the Crystallography Open Database"}, "values": {"mean_charges_e": {"Mg": 1.8, "Al": 2.65, "O": -1.28, "H": 0.64, "F": -0.89}, "mean_basin_volumes_Å3": {"Mg": 4.5, "Al": 3.0, "O": 17.5, "H": 1.8, "F": 13.6}}, "ground_state": {"method": "r²SCAN", "program": "our DFT code", "energy_above_hull_meV_per_atom": 0, "magnetic_order": "none"}, "run_times": {"this_property": ["Our DFT code, r²SCAN single point with Bader charges (26 atoms, 192 k-points): 7 s on 16 vCPUs (AMD EPYC)."]}}